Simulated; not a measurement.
{"formula": "Cs2Sn3Sb2S10", "space_group": "P2_1/c", "property": "Mössbauer parameters", "of": {"nucleus": "119Sn"}, "method": {"name": "r²SCAN+rVV10", "program": "dft", "known_error": "In our tests its isomer shifts missed 27 measured ones by 0.12 mm/s on average, and its splittings were typically a quarter off, and too large for tin(II)."}, "notes": ["The parameters are for atoms at rest. Velocities are for the γ ray of 23.87 keV. The splitting has the sign of eQVzz, for the excited level's tabulated quadrupole moment Q of −132 mb (Stone, IAEA, INDC(NDS)-0833, 2021). A site's number counts its element's sites in the structure's order.", "The isomer shift is against CaSnO₃ or SnO₂, from the density at the nucleus by a straight line that is fitted to the measured shifts of 27 sites. How well it ranks similar crystals hasn't been tested.", "Spin–orbit coupling is left out, which can move the gradients at and beside Sn and Sb. In our tests it moved some heavy elements' by next to nothing, and Bi's in Bi₂Se₃ by over half.", "The remaining notes are on the crystal's structure and ground state.", "The gap in r²SCAN+rVV10 is typically 20 to 30% too narrow, by our tests."], "structure": {"cell": {"a": 7.009, "b": 13.501, "c": 12.037, "beta": 120.37}, "sites": [["Cs", "4e", 0.0345, 0.1634, 0.6514], ["Sn", "2a", 0, 0, 0], ["Sn", "4e", 0.3955, 0.0514, 0.344], ["Sb", "4e", 0.4934, 0.1461, 0.0934], ["S", "4e", 0.0038, 0.0617, 0.2037], ["S", "4e", 0.0962, 0.172, 0.958], ["S", "4e", 0.4269, 0.5271, 0.6346], ["S", "4e", 0.4292, 0.805, 0.6856], ["S", "4e", 0.4285, 0.1045, 0.5538]], "relaxed_in": "r²SCAN+rVV10", "starting_structure": "a calculated one from the Materials Project"}, "values": {"sites": {"Sn1": {"isomer_shift_mm_per_s": 1.1, "quadrupole_splitting_mm_per_s": -0.59, "Vzz_1e21_V_per_m2": 6.71, "asymmetry": 0.6, "Vzz_axis": "towards a neighbouring S"}, "Sn2": {"isomer_shift_mm_per_s": 1.27, "quadrupole_splitting_mm_per_s": -0.98, "Vzz_1e21_V_per_m2": 11.7, "asymmetry": 0.21, "Vzz_axis": "at 87° to its shortest bond (to S)"}}, "mean_isomer_shift_mm_per_s": 1.22}, "ground_state": {"method": "r²SCAN+rVV10", "program": "dft", "energy_above_hull_meV_per_atom": 0, "magnetic_order": "none"}, "notes_on_the_results": {"notes": ["By Löwdin's projections, Sn1's valence shell holds 1.17 s and 1.96 p electrons, of which the p orbital along the axis of Vzz holds 0.63 electrons, and the two across it 0.67 each on average; Sn2's valence shell holds 1.16 s and 1.98 p electrons, of which the p orbital along the axis of Vzz holds 0.63 electrons, and the two across it 0.67 each on average. These counts move charge from anions to cations, so they compare only between sites with like neighbours, and to about 0.03 electron. In our tests an imbalance of under 0.2 electron followed the gradient poorly. In a few test crystals an s electron was worth about +3.6 mm/s of shift, and a p electron −0.4."]}, "run_times": {"this_property": ["r²SCAN+rVV10 single point with electric field gradients (34 atoms, 54 k-points): 31 s on 16 vCPUs (AMD EPYC).", "r²SCAN+rVV10 single point (34 atoms, 54 k-points): 56 s on 16 vCPUs (Intel Xeon).", "Together these used 23 vCPU-minutes."]}}